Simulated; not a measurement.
{"formula": "Gd16Ir4In4O", "space_group": "F-43m", "property": "magnetic ground state among collinear orders", "method": {"name": "r²SCAN", "program": "dft", "known_error": "On compounds whose moments are Gd's in our tests, it told rightly whether a magnet has a net moment or is an antiferromagnet in 74 of 88, and gave a net moment to 14 of the 68 antiferromagnets. Its competing phases and elements may have used any of our builds. Put on one zero, their energies agreed within 0.13 meV per atom in nine of ten, but about one magnetic run in fifty ended in another state."}, "notes": ["The moments are spins alone, and a site's is that within a sphere whose radius is about 0.4 of its atom's shortest bond.", "A label such as Gd1 counts that element's sites, in the structure's order.", "The values with spin–orbit coupling rest on a further run, with no atom moved and the spins started along c. All the others leave it out.", "The polarisation is averaged over about 0.1 eV.", "r²SCAN can choose the wrong magnetic order in a metal."], "caution": "Some of these results are doubtful; see the notes after them.", "values": {"magnetic_order": "ferrimagnetic", "kind_of_order_is_decided_in_this_method": false, "net_moment_μB_per_formula_unit": 15.27, "magnetisation_T": 0.28, "site_moments_μB": {"Gd1": [7.09, -7.09], "Gd2": {"from": -7.08, "to": 7.16}, "Gd3": [7.15, 7.1, -7.14], "Ir": [0.04, -0.19], "In": [0.06, -0.02, -0.07]}, "spin_polarisation_at_fermi_level_percent": 3, "with_spin_orbit": {"sizes_of_spin_moments_μB": {"Gd": {"from": 7.02, "to": 7.13}, "Ir": {"from": 0.02, "to": 0.2}}, "net_spin_moment_μB_per_formula_unit": 15.12}, "without_it_on_the_same_k_points": {"sizes_of_spin_moments_μB": {"Gd": {"from": 7.04, "to": 7.16}, "Ir": {"from": 0.02, "to": 0.2}}, "net_spin_moment_μB_per_formula_unit": 15.17}, "list_of_orders": [{"order": "the ground state's order (spins opposed in half of the Gd2–Gd2 pairs at 3.55 Å, half of the Gd1–Gd2 pairs at 3.56 Å, 2/3 of the Gd1–Gd3 pairs at 3.63 Å and 2/3 of the Gd2–Gd2 pairs at 5.02 Å)", "energy_meV_per_magnetic_atom": -14.3}, {"order": "spins opposed in 2/3 of the Gd2–Gd2 pairs at 3.55 Å, 2/3 of the Gd1–Gd2 pairs at 3.56 Å, 1/3 of the Gd1–Gd3 pairs at 3.63 Å and 1/3 of the Gd2–Gd2 pairs at 5.02 Å", "energy_meV_per_magnetic_atom": -11.4}, {"order": "spins opposed in half of the Gd2–Gd2 pairs at 3.55 Å, 2/3 of the Gd1–Gd2 pairs at 3.56 Å, 2/3 of the Gd1–Gd3 pairs at 3.63 Å and all of the Gd2–Gd2 pairs at 5.02 Å", "energy_meV_per_magnetic_atom": -11.3}, {"order": "parallel spins", "energy_meV_per_magnetic_atom": 0}]}, "structure": {"cell": {"a": 13.729}, "sites": [["Gd", "16e", 0.4018, 0.4018, 0.4018], ["Gd", "24f", 0.1835, 0, 0], ["Gd", "24g", 0.5581, 0.25, 0.25], ["Ir", "16e", 0.609, 0.609, 0.609], ["In", "16e", 0.1684, 0.1684, 0.1684], ["O", "4a", 0, 0, 0]], "relaxed_in": "r²SCAN", "starting_structure": "a calculated one from the Open Quantum Materials Database"}, "ground_state": {"method": "r²SCAN", "program": "dft", "energy_above_hull_meV_per_atom": 2}, "notes_on_the_results": {"notes": ["By their coarse meshes of k-points, the list's energies can be several meV off.", "The magnetic order is undecided, since the lowest states are too close to rank with confidence. One of them has a net moment of 0.1 μB per formula unit, and the values are for another. Spins are opposed in half of the Gd1–Gd2 pairs at 3.55 Å and in half of the Gd2–Gd2 pairs at 3.56 Å. The pairs that O bridges at over 140° are Gd–O–Gd at 5.04 Å (180°), 2/3 opposed.", "This is the lowest state found from 71 collinear starts. The list's distances and energies, per Gd, are from rougher runs with fewer k-points, on the structure relaxed from parallel spins. With the two compared states relaxed and with the full k-points, this state lies 17.8 meV per Gd below parallel spins. The list leaves out further states, from −8.4 up.", "In its magnetic order, a distortion strains the crystal by up to 0.4% and shifts atoms by up to 0.05 Å, which is averaged out in the structure that is given. Before that averaging, 1/3 of Gd2 has 1 O at 2.51 Å, 1/3 has 1 O at 2.49 Å and 1/3 has 1 O at 2.55 Å."]}}